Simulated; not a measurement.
{"formula": "K3ICl2", "space_group": "P-3m1", "property": "relaxed structure and formation energy", "method": {"name": "r²SCAN+rVV10", "program": "dft"}, "notes": ["A learned potential took the relaxation's first steps, and DFT finished it. No distortion of lower symmetry was looked for, except any that an order of spins or orbitals brings, so the crystal may be unstable against one.", "The values with spin–orbit coupling rest on a further run, with no atom moved. All the others leave it out.", "The hull is built from a list of measured and predicted phases of these elements, in the same method. Most of those were relaxed by a learned potential and then loosely by DFT, which in a few left the potential's cell as it was.", "A label such as K1 counts that element's sites, in the structure's order.", "The formation energy is relative to bcc K, solid I₂ and Cl₂ molecules.", "Our list of phases has no other structure of this formula, so none was compared.", "The gap of a halide in r²SCAN+rVV10 is typically 25 to 35% too narrow, by our tests.", "With spin–orbit coupling a gap in r²SCAN+rVV10 is usually too narrow, so it needn't be nearer the real one than the gap without."], "values": {"formation_energy_eV_per_atom": -2.074, "energy_above_hull_meV_per_atom": 15, "cohesive_energy_eV_per_atom": 3.21, "band_gap_eV": 4.23, "gap_is_direct": true, "least_direct_gap_eV": 4.23, "density_g_per_cm3": 2.55, "volume_Å3_per_atom": 34.16, "magnetic_order": "none", "formation_energy_with_spin_orbit_eV_per_atom": -2.069, "band_gap_with_spin_orbit_eV": 3.91, "least_direct_gap_with_spin_orbit_eV": 3.91, "dimensions_of_bonding": 3, "is_polar": false, "nearest_neighbours_Å": {"K–Cl": 3.15, "K–I": 3.44}, "neighbours": {"K1": "6 Cl at 3.15 Å [KCl₆ octahedron, angles 87 to 93°]", "K2": "3 Cl at 3.16 Å and 3 I at 3.44 Å [KCl₃I₃ octahedron, angles 84 to 93°]", "I": "6 K at 3.44 Å", "Cl": "6 K (3 at 3.15 and 3 at 3.16 Å)"}, "lowest_mixture_of_other_formulas": [{"formula": "KCl", "space_group": "Fm-3m", "share_of_atoms": 0.667, "formation_energy_eV_per_atom": -2.288, "structure_is_from": "the Materials Project"}, {"formula": "KI", "space_group": "Fm-3m", "share_of_atoms": 0.333, "formation_energy_eV_per_atom": -1.693, "structure_is_from": "the Materials Project"}], "energy_above_that_mixture_meV_per_atom": 15}, "structure": {"cell": {"a": 4.584, "c": 11.261}, "sites": [["K", "1a", 0, 0, 0], ["K", "2d", "1/3", "2/3", 0.3054], ["I", "1b", 0, 0, 0.5], ["Cl", "2d", "1/3", "2/3", 0.8475]], "relaxed_in": "r²SCAN+rVV10", "before_relaxation": {"source": "a calculated one from the Open Quantum Materials Database", "space_group": "P-3m1", "cell": {"a": 4.656, "c": 11.418}, "sites": [["K", "1a", 0, 0, 0], ["K", "2d", "1/3", "2/3", 0.3039], ["I", "1b", 0, 0, 0.5], ["Cl", "2d", "1/3", "2/3", 0.8485]]}}, "notes_on_the_results": {"notes": ["The relaxed crystal is itself among the listed phases, one from OQMD.", "No moments survive from a start with parallel spins.", "The band gap is direct, at Γ."], "on_the_method": {"known_error": "On compounds with a large volume per atom in our tests, it missed measured formation enthalpies by 0.06 eV per atom and volumes by 1.7% on average. Its competing phases and elements may have used any of our builds. Put on one zero, their energies agreed within 0.13 meV per atom in nine of ten, but about one magnetic run in fifty ended in another state."}}, "run_times": {"relaxation_and_ground_state": ["The learned potential PET-MAD, first guess at the structure, which DFT may not use (6 atoms): 11 s on 4 vCPUs (Intel Xeon).", "r²SCAN+rVV10 single point, 3 runs (6 atoms): from 5 s (36 k-points) to 9 s (243 k-points) on 4 vCPUs (Intel Xeon), summing to 21 s.", "r²SCAN+rVV10 relaxation (6 atoms, 50 k-points, 5 steps): 7 s on 4 vCPUs (Intel Xeon).", "r²SCAN+rVV10 single point with band energies, 2 runs (6 atoms, 50 k-points): 6 s (bands at 3 k-points) and 24 s (bands at 51 k-points) on 4 vCPUs (Intel Xeon).", "r²SCAN+rVV10+SOC single point with band energies (6 atoms, 36 k-points, bands at 7 k-points): 22 s on 4 vCPUs (Intel Xeon).", "r²SCAN+rVV10+SOC single point with band energies (6 atoms, 36 k-points, with a search for the band edges over many further k-points): 6 s on 16 vCPUs (Intel Xeon).", "Together these used 7.7 vCPU-minutes."]}}